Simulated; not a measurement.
{"formula": "Ta2NbMoS8", "space_group": "Pmm2", "property": "orbital make-up of the electronic states", "method": {"name": "r²SCAN+rVV10, with Löwdin's projections of the states", "program": "our DFT code", "known_error": "In our tests on 61 crystals, our DFT code and VASP agreed within 0.05 eV on a centre and 1 point on a share nine times in ten, but another choice of orbitals often changes a share by 10 to 60% of itself, and typically moves a centre by 0.1 eV, or by 0.3 for an early metal's d and 0.7 for a metal's p."}, "notes": ["Our DFT code projects the states on free atoms' orbitals, made orthogonal by Löwdin's method, and our own script averages over energy, so counts and shares are approximate.", "A shell's centre is the mean energy of the middle 80% of its filled states, over all its element's atoms, and its marks are the means around their 10% and 90% points. Its count includes its share of the bonds, so a formally empty shell has one too.", "Energies are from the Fermi level, and states are counted down to −17 eV. A shell may have gaps between its marks, so its centre is a mean and needn't be a level. Weight in a distant band can pull a mark far out, and the centre too.", "Densities of states are of both spins, and are converged to about 5%, except beside narrow peaks and in dips. Those at the Fermi level are averaged over about 0.1 eV, so beside a steep edge they take in its tail.", "The rest of the states lies in shells that aren't named, such as most elements' outer s, or in no orbital, as between the atoms. Most metals' empty p shells aren't projected on, so their neighbours' counts and shares take in part of that weight.", "These states are calculated without spin–orbit coupling, which would split Ta 5d.", "The remaining notes are on the crystal's structure and ground state.", "r²SCAN+rVV10 can give a metal moments that are too large, or that the real one lacks, and can choose the wrong order."], "structure": {"cell": {"a": 3.296, "b": 12.331, "c": 5.713}, "sites": [["Ta", "1a", 0, 0, 0], ["Ta", "1b", 0, 0.5, 0.3325], ["Nb", "1c", 0.5, 0, 0.4964], ["Mo", "1d", 0.5, 0.5, 0.8268], ["S", "2g", 0, 0.128, 0.3282], ["S", "2g", 0, 0.3769, 0.9917], ["S", "2h", 0.5, 0.1266, 0.8318], ["S", "2h", 0.5, 0.3748, 0.4986]], "relaxed_in": "r²SCAN+rVV10", "starting_structure": "a calculated one, made by putting other elements into a structure from the Materials Project or the Crystallography Open Database and relaxing it with the learned potential PET-OMat"}, "values": {"filled_shells": {"Ta 5d": {"electrons_per_atom": 3.8, "centre_eV": null, "lower_mark_eV": null, "upper_mark_eV": -0.4}, "Nb 4d": {"electrons_per_atom": 4.0, "centre_eV": null, "lower_mark_eV": null, "upper_mark_eV": -0.4}, "Mo 4d": {"electrons_per_atom": 5.1, "centre_eV": -2.89, "lower_mark_eV": null, "upper_mark_eV": -0.4}, "S 3p": {"electrons_per_atom": 4.4, "centre_eV": -3.13, "lower_mark_eV": -5.3, "upper_mark_eV": -1.2}}, "states_at_the_fermi_level_per_eV_per_atom": 0.22, "mean_states_per_eV_per_atom_in_ranges_from_the_fermi_level": {"−1.5 to 0 eV": 0.54, "−0.3 to 0 eV": 0.43, "0 to 0.3 eV": 0.27, "0 to 1.5 eV": 0.17}, "shares_at_the_fermi_level_percent": {"Ta 5d": 37, "Mo 4d": 31, "S 3p": 21, "Nb 4d": 7, "the rest": 4}, "states_at_the_fermi_level_per_eV_per_atom_of_its_element": {"Ta 5d": 0.49, "Nb 4d": 0.18, "Mo 4d": 0.81, "S 3p": 0.07}}, "ground_state": {"method": "r²SCAN+rVV10", "program": "our DFT code", "energy_above_hull_meV_per_atom": 9, "magnetic_order": "antiferromagnetic"}, "notes_on_the_results": {"notes": ["Part of Ta 5d lies far down, among the s bands, which pull its lower mark down to −9.8 eV, and can pull its centre too, which comes out at −3.41 eV, so neither is given as a value.", "Part of Nb 4d lies far down, among the s bands, which pull its lower mark down to −9.3 eV, and can pull its centre too, which comes out at −3.19 eV, so neither is given as a value.", "Part of Mo 4d lies far down, among the s bands, which pull its lower mark down to −7.9 eV, so that isn't given as a value.", "Within 1.5 eV of the Fermi level the density of states, per eV and atom and averaged over about 0.1 eV, is highest (1.07) at the lower end of that range. Within 1.5 eV of the Fermi level it is lowest (0.003) at the upper end of that range."]}, "run_times": {"this_property": ["Our DFT code, r²SCAN+rVV10 single point with density of states (24 atoms, 99 k-points, 720-point k-mesh for the density of states, spin-polarised): 3.8 min on 16 vCPUs (AMD EPYC)."]}}